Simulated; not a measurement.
{"formula": "KClO4", "space_group": "F-43m", "property": "Pockels effect", "method": {"name": "r²SCAN perturbation theory for χ⁽²⁾, the Raman tensors, the Born charges and the vibrations at Γ, in a clamped cell at 0 K and at low optical frequency", "program": "The DFT code, with our own scripts for combining those by Veithen, Gonze and Ghosez's formula", "known_error": "In our tests of χ⁽²⁾, from which the electrons' part follows, on 17 crystals with gaps over 1.5 eV in r²SCAN, a main entry was typically 15% from the one measured with infrared light and at worst 3 times it, in NaNO₂, and small entries were far rougher."}, "notes": ["The electrons' response keeps r²SCAN's own gap, which is about 6.0 eV on its k-mesh, though a mesh can miss the band edges. The electrons' part of r doesn't rest on the vibrations, and is given for its own best directions.", "The remaining notes are on the crystal's structure and ground state.", "A real form can lie above another if it is made at high pressure or temperature. DFT can also misrank two forms, as r²SCAN puts rutile above anatase, and hcp Co above bcc.", "The gap in r²SCAN is typically 20 to 30% too narrow, by our tests."], "caution": "Some of these results are doubtful; see the notes after them.", "structure": {"cell": {"a": 7.459}, "sites": [["K", "4a", 0, 0, 0], ["Cl", "4b", 0.5, 0.5, 0.5], ["O", "16e", 0.3877, 0.3877, 0.3877]], "relaxed_in": "r²SCAN", "starting_structure": "a calculated one from the Materials Project"}, "values": {"largest_r_pm_per_V": null, "largest_n3r_pm_per_V": null, "largest_n3r_over_the_permittivity_along_the_field_pm_per_V": null, "largest_electrons_part_pm_per_V": 0.57, "refractive_index": 1.43}, "measured": ["Measured on KClO4 (Pnma): refractive index 1.471 (at 589 nm).", "Measured on KClO4 (Pnma): refractive index 1.4724 (at 589 nm, tabulated value at the sodium D line).", "Measured on KClO4 (orthorhombic, Pnma): refractive index 1.4737 (at 589 nm, single value)."], "ground_state": {"method": "r²SCAN", "program": "dft", "energy_above_hull_meV_per_atom": 86, "magnetic_order": "none"}, "notes_on_the_results": {"notes": ["No r is given. A vibration at Γ is imaginary, at 90i cm⁻¹, so in r²SCAN the crystal would distort, unless zero-point motion or heat holds it. The ions' response is given only at a minimum. That vibration's kinetic energy is 100% O. Moving the atoms along the vibration at 90i cm⁻¹ would lower the space group to I-4, R3 or Cm, or further, depending on how its components are combined.", "The remaining notes are on the crystal's structure and ground state.", "Another structure of this formula, a measured one (COD 9011079) in space group Pnma, lies 58 meV per atom below the crystal."]}, "run_times": {"this_property": ["r²SCAN DFPT Raman tensors and χ⁽²⁾ with their ground state (6 atoms, 3×3×3 k-mesh, 4×4×4 k-mesh for the density and further k-points of its own for the field's response): 12 s on 16 vCPUs (Intel Xeon).", "r²SCAN DFPT Γ-point phonons, permittivity and Born charges with their ground state (6 atoms, 5×5×5 k-mesh, further k-points of its own for the field's response): 10 s on 4 vCPUs (AMD EPYC).", "Together these used 3.9 vCPU-minutes."]}}